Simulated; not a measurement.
{"formula": "FrAmTe4", "space_group": "P4/nbm", "property": "Bader charges", "method": {"name": "r²SCAN+rVV10, with Bader's analysis of the density", "program": "our DFT code", "known_error": "In our tests on over 100 crystals, our DFT code's and VASP's mean charges of an element differed by 0.01 e in the median, and by about 0.3 e at most, in perchlorates, where our DFT code's match a calculation with all the electrons."}, "notes": ["A Bader charge is not an oxidation state: in a salt it's usually smaller, and in an alloy it also counts how the atoms share the space.", "Our own script averages the atoms' charges, and gives any maximum of the density on a bond between two like atoms of a non-metal or metalloid to those atoms.", "Electrons between the atoms, as in an electride, count as an atom's unless the density has a maximum there.", "The values leave out spin–orbit coupling.", "The remaining notes are on the crystal's structure and ground state.", "Nearly all the compounds of Am and Fr from which the hull is built are copies of like elements' compounds, so a missing competing phase is likelier than usual.", "A partly filled 5f shell has several states in r²SCAN, and a calculation can end in one that is up to 0.1 eV per atom above the lowest, with another gap and another ranking of the magnetic orders. In our tests, r²SCAN's volumes for metals with moments on americium ran from 4 to 15% too large. In our tests against measurement, r²SCAN bound trivalent americium too weakly, by about 0.8 eV for each Am atom, and tetravalent by 0.4. So it can make americium divalent where it really isn't.", "The ground state's moments on americium are the spins alone, without the orbital moments that spin–orbit coupling brings. In trivalent americium, the usual kind, the orbital moment cancels the spin, so americium may really have no moment.", "DFT can miss strong correlation in the 5f bands of americium, so the real states at the Fermi level may be quite different.", "r²SCAN+rVV10 can give a metal moments that are too large, or that the real one lacks, and can choose the wrong order."], "caution": "The crystal's structure or ground state is in some doubt; see the notes after the results.", "structure": {"origin_choice": 2, "cell": {"a": 6.851, "c": 9.852}, "sites": [["Fr", "2a", 0.25, 0.25, 0], ["Am", "2b", 0.25, 0.25, 0.5], ["Te", "8m", 0.106, 0.894, 0.3028]], "relaxed_in": "r²SCAN+rVV10", "starting_structure": "a guess, made by putting other elements into another crystal's structure, with its cell estimated from like compounds, by learned potentials and a fit to DFT's volumes"}, "values": {"mean_charges_e": {"Fr": 0.78, "Am": 1.45, "Te": -0.56}, "mean_basin_volumes_Å3": {"Fr": 45.8, "Am": 22.7, "Te": 39.8}}, "ground_state": {"method": "r²SCAN+rVV10", "program": "our DFT code", "energy_above_hull_meV_per_atom": 10, "magnetic_order": "antiferromagnetic", "kind_of_order_is_decided_in_this_method": false}, "notes_on_the_results": {"notes": ["The remaining notes are on the crystal's structure and ground state.", "The magnetic order is undecided, since the lowest states are too close to rank with confidence.", "In its magnetic order, a distortion strains the crystal by up to 0.3%, which is averaged out in the structure that is given.", "Spin–orbit coupling takes the ground state's density of states at the Fermi level from 0.49 to 0.88 per eV per atom. So large a change may come from a sharp peak, and is then unreliable."]}, "run_times": {"this_property": ["Our DFT code, r²SCAN+rVV10 single point with Bader charges (24 atoms, 96 k-points, spin-polarised): 3.7 min on 16 vCPUs (Intel Xeon)."]}}